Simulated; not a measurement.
{"material": "P4₂/mnm TaO₂(100) on Pm-3n Nb₃Au(111)", "family": "joints between two conductors", "design": {"substrate": "Nb3Au", "film": "TaO2", "fit": 1}, "method": "One abrupt interface between two stoichiometric slabs in vacuum, at 0 K, with the film strained to the substrate. Indices are on the axes of each space group's standard setting. Each crystal was relaxed beforehand in r²SCAN+rVV10 in VASP. The learned potential PET-MAD ranked its faces and endings, and with D3 chose the arrangement, and but for magnetic metals and some other magnets set the film's thinning and inner displacements and each slab's far face, which DFT holds as they are. r²SCAN+rVV10 in our DFT code (PAW, 480 eV, dipole correction) relaxed up to 6 Å on each side of the interface, and the same atoms of each slab alone, for up to three pairs of endings. The values are those of the pair with the highest work of separation less the cost of its two cuts, which is the potential's less what the bare slabs gain in DFT.", "check_against_measurements": {"summary": "The works were compared with published values for 30 pairs. The 6 pairs of solid elements, whose values rest on estimated surface energies, were 0.27 J/m² off (root mean square), but the 24 of a metal on a carbide, nitride or boride, mostly measured as liquid drops and then raised by 28% (the median by which the solid metals' calculated surface energies exceed their liquids' measured surface tensions), were 1.3 J/m² too high on average, and their differences hardly beat predicting none (1.15 against 1.26 J/m²). The work functions of 41 faces, nearly all of elements, were 0.31 eV off, and 0.11 eV too low on average. Works between other compounds, and the distance, are unchecked. About a fifth of the library was added after this comparison: most of its magnets, ordered alloys and semimetals, every crystal of over 24 atoms, and those with Pr, Nd or a noble gas.", "properties": {"work of separation": {"bar": "missed, with an error in a change of 1.18 J/m², against a bar of 0.45 and 1.44 for predicting no change", "least_change_taken_as_resolved": "1.45 J/m²"}, "contact potential": {"bar": "missed, with an error in a change of 0.41 eV, against a bar of 0.30 and 0.82 for predicting no change", "least_change_taken_as_resolved": "0.45 eV"}}}, "warnings": ["Nothing tests how far the two crystals would react in time, or whether this interface could be grown. Other faces, endings or oxygen contents can give very different values."], "substrate": {"formula": "Nb3Au", "space_group": "Pm-3n", "lattice_lengths_A": [5.203, 5.203, 5.203], "face": "(111)", "cells_in_the_ending": 1, "outer_planes_before_relaxing": "Nb₃, Au at 0.8 Å, Nb₃ at 1.5 Å, Au at 2.3 Å", "on_the_relaxed_bare_face": "each element's outermost atom lies at a depth of 0.0 Å for Nb and 0.4 Å for Au", "bare_work_function_eV": 3.98}, "film": {"formula": "TaO2", "space_group": "P4_2/mnm", "lattice_lengths_A": [4.948, 4.948, 2.853], "face": "(100)", "cells_in_the_ending": 1, "outer_planes_before_relaxing": "O, Ta at 1.1 Å, O at 2.1 Å, O at 2.5 Å", "on_the_relaxed_bare_face": "each element's outermost atom lies at a depth of 0.0 Å for O and 1.4 Å for Ta", "note": "The lattice lengths are the unstrained crystal's, and the bare levels the strained film's.", "bare_work_function_eV": 4.73}, "fit": "7 cells of TaO₂(100) on 2 of Nb₃Au(111), with [012] along [10-1], in 93.8 Å² and 169 atoms; the film is strained by −2.5% and −2.6% in the plane and +3.1% along its normal", "values": {"work_of_separation_J_per_m2": 2.38, "shortest_distance_across_A": 2.0, "contact_potential_eV": 0.75}, "standard_errors": {}, "definitions": {"work_of_separation_J_per_m2": "The energy to part the interface into two relaxed slabs, with the film still strained.", "shortest_distance_across_A": "The shortest distance between an atom of the substrate and one of the film.", "contact_potential_eV": "The film's work function less the substrate's, on the bare faces that join."}, "search": ["the learned potential PET-MAD, with D3's dispersion, relaxed 64 placings of 2 pairs of endings, and has a work of separation of 2.27 J/m² for this one", "Nb₃Au ends, before relaxing and in one cell of its face, in Nb₃, Au at 0.8 Å, Nb₃ at 1.5 Å, Au at 2.3 Å", "TaO₂ ends, before relaxing and in one cell of its face, in O, Ta at 1.1 Å, O at 2.1 Å, O at 2.5 Å"], "other_endings": ["in the same DFT with Nb₃Au ending in Au, Nb₃ at 0.8 Å, Au at 1.5 Å, Nb₃ at 2.3 Å, which ranks 0.32 J/m² behind: contact potential +0.62 eV and work of separation 2.06 J/m², with a bare work function of 4.11 eV for Nb₃Au and O–Nb nearest across (its joined cell's furthest atom, of O, moved 1.79 Å; less sure, for a rearranged joined cell)"], "bonding": "shortest distance across 2.00 Å (O–Nb, the film's atom first); contacts within 1.17 times their covalent radii and 0.7 Å of both atoms' shortest: O–Nb 13.9 per nm² at 2.00–2.50 Å, Ta–Nb 4.3 per nm² at 2.68–2.84 Å, Ta–Au 2.1 per nm² at 2.95–2.97 Å", "structure": {"cell_A": [[7.359, 0.0, 0.0], [0.0, 12.746, 0.0], [0.0, 0.0, 38.4]], "symbols": "Au Nb Nb Nb Au Nb Nb Nb Au Nb Nb Nb Au Nb Nb Nb Au Nb Nb Nb Au Nb Nb Nb Au Nb Nb Nb Au Nb Nb Nb Au Nb Nb Nb Au Nb Nb Nb Au Nb Nb Nb Au Nb Nb Nb Au Nb Nb Nb Au Nb Nb Nb Au Nb Nb Nb Au Nb Nb Nb O Ta O O Ta O O Ta O O Ta O O Ta O O Ta O O Ta O O Ta O O Ta O O Ta O O Ta O O Ta O O Ta O O Ta O O Ta O O Ta O O Ta O O Ta O O Ta O O Ta O O Ta O O Ta O O Ta O O Ta O O Ta O O Ta O O Ta O O Ta O O Ta O O Ta O O Ta O O Ta O O Ta O O Ta O O Ta O", "substrate_atoms": 64, "positions_from_the_learned_potential_A": [[7.35, 4.25, 7.1], [2.95, 4.79, 7.78], [1.73, 0.17, 7.78], [6.35, 1.43, 7.78], [3.68, 2.12, 8.29], [1.06, 5.84, 9.12], [5.44, 4.37, 9.12], [0.85, 2.54, 9.12], [0.0, 12.75, 10.05], [2.78, 0.53, 10.55], [5.5, 2.14, 10.55], [2.75, 3.7, 10.55], [7.36, 4.25, 11.33], [0.94, 1.63, 12.13], [5.47, 0.0, 12.13], [4.62, 4.74, 12.13], [3.68, 2.12, 12.83], [6.43, 2.52, 13.59], [1.89, 4.18, 13.52], [6.45, 5.85, 13.55], [0.08, 12.73, 14.47], [4.58, 3.69, 14.98], [1.88, 2.11, 15.21], [4.72, 0.51, 15.16], [0.05, 4.16, 15.59], [2.76, 4.78, 16.49], [1.67, 0.0, 17.01], [6.61, 1.6, 16.9], [3.79, 2.03, 17.27], [0.51, 5.85, 17.7], [5.63, 4.06, 17.63], [1.22, 3.17, 18.21], [3.67, 10.63, 7.1], [6.63, 11.16, 7.78], [5.4, 6.54, 7.78], [2.67, 7.8, 7.78], [7.36, 8.49, 8.29], [4.74, 12.22, 9.12], [1.76, 10.74, 9.12], [4.53, 8.91, 9.12], [3.68, 6.37, 10.05], [6.46, 6.91, 10.55], [1.82, 8.52, 10.55], [6.43, 10.07, 10.55], [3.68, 10.62, 11.33], [4.62, 8.0, 12.13], [1.79, 6.37, 12.13], [0.94, 11.11, 12.13], [0.0, 8.5, 12.83], [2.73, 9.09, 13.6], [5.52, 10.69, 13.67], [2.78, 12.28, 13.58], [3.6, 6.38, 14.31], [0.91, 10.12, 15.14], [5.44, 8.42, 14.9], [0.97, 6.94, 15.01], [3.54, 10.77, 15.83], [6.56, 11.26, 16.96], [5.42, 6.35, 16.4], [2.74, 7.55, 17.28], [7.33, 8.49, 17.14], [4.37, 12.23, 18.14], [1.92, 10.15, 18.19], [4.83, 9.14, 17.56], [3.04, 7.02, 31.3], [3.79, 8.28, 30.03], [5.02, 4.74, 29.39], [4.6, 7.34, 28.6], [4.35, 5.5, 27.61], [6.19, 5.51, 26.67], [3.54, 6.44, 26.11], [3.83, 8.22, 25.09], [5.15, 4.57, 24.19], [4.73, 7.22, 23.54], [4.32, 5.41, 22.59], [6.17, 5.55, 21.86], [3.7, 6.44, 21.0], [3.96, 8.23, 20.03], [5.1, 4.54, 19.54], [5.14, 8.84, 31.3], [5.89, 10.1, 30.03], [7.12, 6.56, 29.39], [6.7, 9.17, 28.6], [6.45, 7.32, 27.61], [0.93, 7.33, 26.67], [5.64, 8.26, 26.11], [5.93, 10.04, 25.09], [7.28, 6.39, 24.17], [6.82, 9.1, 23.6], [6.58, 7.38, 22.56], [1.02, 7.35, 21.65], [5.73, 8.32, 21.06], [5.99, 10.02, 19.92], [7.3, 6.46, 19.57], [0.94, 5.2, 31.3], [1.69, 6.46, 30.03], [2.91, 2.92, 29.39], [2.49, 5.52, 28.6], [2.25, 3.68, 27.61], [4.09, 3.69, 26.67], [1.43, 4.62, 26.11], [1.73, 6.4, 25.09], [3.05, 2.76, 24.16], [2.58, 5.44, 23.58], [2.21, 3.61, 22.57], [4.08, 3.65, 21.73], [1.45, 4.73, 21.12], [1.9, 6.42, 20.03], [2.78, 2.93, 19.56], [4.09, 1.56, 31.3], [4.84, 2.82, 30.03], [6.07, 12.02, 29.39], [5.65, 1.88, 28.6], [5.4, 0.04, 27.61], [7.24, 0.05, 26.67], [4.59, 0.98, 26.11], [4.88, 2.76, 25.09], [6.23, 11.82, 24.1], [5.7, 1.76, 23.55], [5.35, 12.71, 22.52], [7.14, 0.12, 21.58], [4.46, 0.95, 21.05], [4.72, 2.64, 20.01], [6.1, 11.98, 19.15], [6.19, 3.38, 31.3], [6.94, 4.64, 30.03], [0.81, 1.1, 29.39], [0.39, 3.7, 28.6], [0.14, 1.86, 27.61], [1.98, 1.87, 26.67], [6.69, 2.8, 26.11], [6.99, 4.58, 25.09], [0.94, 0.92, 24.13], [0.4, 3.61, 23.57], [0.16, 1.85, 22.54], [1.9, 1.82, 21.6], [6.55, 2.77, 21.01], [7.0, 4.58, 20.14], [0.82, 1.0, 18.71], [1.99, 12.48, 31.3], [2.74, 1.0, 30.03], [3.97, 10.2, 29.39], [3.54, 0.06, 28.6], [3.3, 10.97, 27.61], [5.14, 10.97, 26.67], [2.49, 11.91, 26.11], [2.78, 0.94, 25.09], [4.14, 10.0, 24.09], [3.61, 12.73, 23.59], [3.3, 10.99, 22.49], [5.1, 10.99, 21.5], [2.39, 11.94, 21.03], [2.67, 0.89, 19.87], [3.92, 10.28, 19.12], [7.25, 10.66, 31.3], [0.63, 11.93, 30.03], [1.86, 8.38, 29.39], [1.44, 10.99, 28.6], [1.2, 9.15, 27.61], [3.03, 9.15, 26.67], [0.38, 10.08, 26.11], [0.68, 11.86, 25.09], [2.04, 8.19, 24.11], [1.54, 10.91, 23.59], [1.23, 9.18, 22.51], [3.05, 9.19, 21.57], [0.38, 10.14, 21.02], [0.63, 11.92, 19.85], [2.03, 8.33, 19.27]], "relaxed_positions_A": [[7.35, 4.25, 7.1], [2.95, 4.79, 7.78], [1.73, 0.17, 7.78], [6.35, 1.43, 7.78], [3.68, 2.12, 8.29], [1.06, 5.84, 9.12], [5.44, 4.37, 9.12], [0.85, 2.54, 9.12], [0.0, 12.75, 10.05], [2.78, 0.53, 10.55], [5.5, 2.14, 10.55], [2.75, 3.7, 10.55], [7.36, 4.25, 11.33], [0.94, 1.63, 12.13], [5.47, 0.0, 12.13], [4.62, 4.74, 12.13], [3.68, 2.12, 12.83], [6.4, 2.55, 13.59], [1.89, 4.2, 13.54], [6.44, 5.85, 13.57], [0.04, 12.73, 14.43], [4.56, 3.7, 15.04], [1.91, 2.1, 15.18], [4.69, 0.56, 15.12], [0.03, 4.19, 15.63], [2.73, 4.76, 16.51], [1.66, -0.06, 16.94], [6.68, 1.61, 16.79], [3.8, 2.0, 17.33], [0.52, 5.84, 17.76], [5.61, 4.02, 17.71], [1.21, 3.09, 18.2], [3.67, 10.63, 7.1], [6.63, 11.16, 7.78], [5.4, 6.54, 7.78], [2.67, 7.8, 7.78], [7.36, 8.49, 8.29], [4.74, 12.22, 9.12], [1.76, 10.74, 9.12], [4.53, 8.91, 9.12], [3.68, 6.37, 10.05], [6.46, 6.91, 10.55], [1.82, 8.52, 10.55], [6.43, 10.07, 10.55], [3.68, 10.62, 11.33], [4.62, 8.0, 12.13], [1.79, 6.37, 12.13], [0.94, 11.11, 12.13], [0.0, 8.5, 12.83], [2.73, 9.04, 13.6], [5.55, 10.65, 13.62], [2.74, 12.3, 13.58], [3.64, 6.39, 14.34], [0.9, 10.1, 15.12], [5.44, 8.45, 14.94], [0.96, 6.92, 15.01], [3.57, 10.73, 15.74], [6.56, 11.21, 16.89], [5.41, 6.37, 16.48], [2.72, 7.55, 17.41], [7.35, 8.5, 17.14], [4.39, 12.13, 18.09], [1.93, 10.2, 18.28], [4.76, 9.11, 17.58], [2.99, 7.06, 31.41], [3.74, 8.33, 30.14], [4.96, 4.78, 29.5], [4.54, 7.39, 28.7], [4.3, 5.55, 27.72], [6.14, 5.55, 26.78], [3.48, 6.49, 26.21], [3.78, 8.26, 25.19], [5.12, 4.59, 24.26], [4.68, 7.32, 23.7], [4.46, 5.62, 22.68], [6.22, 5.51, 21.85], [3.62, 6.53, 21.17], [3.88, 8.31, 20.1], [5.11, 4.55, 19.64], [5.09, 8.88, 31.41], [5.84, 10.15, 30.14], [7.07, 6.6, 29.5], [6.65, 9.21, 28.7], [6.4, 7.37, 27.72], [0.88, 7.37, 26.78], [5.59, 8.31, 26.21], [5.88, 10.09, 25.19], [7.25, 6.4, 24.23], [6.77, 9.13, 23.7], [6.47, 7.39, 22.63], [0.96, 7.43, 21.72], [5.68, 8.34, 21.12], [5.93, 10.05, 19.99], [7.3, 6.39, 19.64], [0.89, 5.24, 31.41], [1.63, 6.51, 30.14], [2.86, 2.96, 29.5], [2.44, 5.57, 28.7], [2.19, 3.73, 27.72], [4.03, 3.73, 26.78], [1.38, 4.66, 26.21], [1.68, 6.44, 25.19], [3.0, 2.81, 24.28], [2.59, 5.47, 23.67], [2.18, 3.73, 22.72], [3.93, 3.82, 21.84], [1.41, 4.77, 21.24], [1.89, 6.49, 20.11], [2.57, 2.73, 19.77], [4.04, 1.6, 31.41], [4.79, 2.86, 30.14], [6.02, 12.07, 29.5], [5.59, 1.92, 28.7], [5.35, 0.08, 27.72], [7.19, 0.09, 26.78], [4.54, 1.02, 26.21], [4.83, 2.8, 25.19], [6.19, 11.85, 24.17], [5.59, 1.81, 23.67], [5.28, 12.76, 22.6], [7.12, 0.11, 21.63], [4.38, 1.03, 21.11], [4.52, 2.73, 20.11], [6.07, 12.03, 19.18], [6.14, 3.42, 31.41], [6.89, 4.68, 30.14], [0.76, 1.14, 29.5], [0.34, 3.74, 28.7], [0.09, 1.9, 27.72], [1.93, 1.91, 26.78], [6.64, 2.84, 26.21], [6.93, 4.62, 25.19], [0.87, 0.94, 24.25], [0.38, 3.61, 23.62], [-0.06, 1.78, 22.64], [1.74, 2.03, 21.97], [6.44, 2.8, 21.16], [7.02, 4.52, 20.2], [0.82, 0.94, 18.68], [1.94, 12.53, 31.41], [2.68, 1.04, 30.14], [3.91, 10.24, 29.5], [3.49, 0.1, 28.7], [3.24, 11.01, 27.72], [5.08, 11.01, 26.78], [2.43, 11.95, 26.21], [2.73, 0.98, 25.19], [4.11, 10.03, 24.16], [3.52, 12.78, 23.67], [3.3, 11.07, 22.59], [5.02, 11.04, 21.54], [2.34, 11.99, 21.11], [2.72, 0.68, 19.73], [3.9, 10.33, 19.23], [7.19, 10.7, 31.41], [0.58, 11.97, 30.14], [1.81, 8.42, 29.5], [1.39, 11.03, 28.7], [1.14, 9.19, 27.72], [2.98, 9.19, 26.78], [0.33, 10.13, 26.21], [0.63, 11.91, 25.19], [1.99, 8.21, 24.2], [1.52, 10.92, 23.65], [1.12, 9.19, 22.6], [2.92, 9.3, 21.69], [0.27, 10.19, 21.16], [0.57, 11.93, 19.91], [1.92, 8.41, 19.35]], "largest_force_eV_per_A": 0.064}, "run_times": ["structure search with the learned potential PET-MAD and D3 (169 atoms): 418 s on 16 vCPUs (AMD EPYC).", "r²SCAN+rVV10 relaxation of a slab in our DFT code, 5 runs (64 to 169 atoms): 87 to 1,153 s each on 16 vCPUs (AMD EPYC).", "r²SCAN+rVV10 single point of a slab in our DFT code, 2 runs (169 atoms): 249 to 347 s each on 60 vCPUs (AMD EPYC, Intel Xeon).", "r²SCAN+rVV10 single point of a slab in our DFT code, 3 runs (64 to 105 atoms): 102 to 128 s each on 16 vCPUs (AMD EPYC)."]}